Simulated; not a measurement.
{"formula": "UCl3·6H2O", "space_group": "P2/c", "property": "lattice thermal conductivity", "of": {"temperature_K": 600}, "method": {"name": "the phonons' Boltzmann equation with three-phonon, four-phonon and isotope scattering but none by spins, and wave-like tunnelling between branches, on forces from r²SCAN+rVV10", "program": "The DFT code, phono3py 4.13 and FourPhonon 1.3, with our own scripts for the force constants", "known_error": "In our tests near 300 K, some in PBEsol, crystals that were too anharmonic for this method or had imaginary modes came out at 0.3 to 4 times the measured value."}, "notes": ["The crystal is taken as perfectly ordered, and any mixing of its elements on one kind of site, as in a solid solution, would usually lower the conductivity, and greatly if their masses differ widely.", "The forces are those of the ferromagnetic state that was calculated, at 0 K. Heat that the spins carry is left out, and so is their scattering of phonons. That scattering would lower the lattice's part, above all where the spins are disordered. In our test at 300 K, MnF₂, MnO and MnTe, and NiO and Fe₂O₃ with a U, came out at 0.7 to 1.4 times their measured conductivities, but Cr₂O₃ at 3.4 times.", "An element's sites are numbered in the order in which the structure lists them.", "Wavevectors q are in the reciprocal axes of the conventional cell.", "The vibrations are calculated without spin–orbit coupling, which can shift them with such heavy atoms.", "The remaining notes are on the crystal's structure and ground state.", "A partly filled 5f shell has several states in r²SCAN, and a calculation can end in one that is up to 0.1 eV per atom above the lowest, with another gap and another ranking of the magnetic orders.", "The ground state's moments on uranium are the spins alone, without the orbital moments that spin–orbit coupling brings. The real moments on uranium, and their order, may be quite different, or they may vanish.", "r²SCAN puts the filled 5f levels of uranium too high and the empty ones too low, so the real gap may be much wider than r²SCAN's, as it was by 1.5 to 2 eV in our tests of three dioxides.", "With spin–orbit coupling a gap in r²SCAN+rVV10 is usually too narrow, so it needn't be nearer the real one than the gap without.", "r²SCAN+rVV10 can choose the wrong magnetic order, or give one to a crystal that really has none."], "caution": "Some of these results are doubtful; see the notes after them.", "values": {"conductivity_W_per_m_K": null}, "structure": {"cell": {"a": 7.989, "b": 6.53, "c": 12.103, "beta": 127.49}, "sites": [["U", "2e", 0, 0.1484, 0.25], ["O", "4g", 0.0592, 0.4264, 0.1396], ["O", "4g", 0.2715, 0.0455, 0.2187], ["O", "4g", 0.3391, 0.3052, 0.4438], ["H", "4g", 0.0271, 0.4488, 0.8918], ["H", "4g", 0.2004, 0.4723, 0.1755], ["H", "4g", 0.2594, 0.091, 0.1369], ["H", "4g", 0.337, 0.0893, 0.7413], ["H", "4g", 0.378, 0.3442, 0.5347], ["H", "4g", 0.4719, 0.2634, 0.4626], ["Cl", "2f", 0.5, 0.62, 0.25], ["Cl", "4g", 0.2094, 0.1804, 0.9479]], "relaxed_in": "r²SCAN+rVV10", "starting_structure": "a calculated one from the Materials Project"}, "ground_state": {"method": "r²SCAN+rVV10", "program": "dft", "energy_above_hull_meV_per_atom": 3, "magnetic_order": "ferromagnetic", "kind_of_order_is_decided_in_this_method": false}, "notes_on_the_results": {"notes": ["The conductivity isn't settled, since in displacements as large as thermal motion's at 600 K the cubic forces are 30.6% of the harmonic ones, and we trust force constants of the lattice at rest only up to 30%. The fitted force constants give no imaginary phonon.", "Its phonons' widths are on average 55.9% of their frequencies, counting none as over 100%, where we trust this perturbation theory only up to 8%. Without four-phonon scattering, whose calculated rates are unsure once they are so high, the mean width would be 10.9%. Much of the heat would pass by tunnelling between modes, which this method overestimates in a crystal of weakly bound layers, chains or molecules. The solution itself came to 2.86 W/(m K), as a mean over directions. That and the figures below may be far off, and count as no values. In our tests, crystals that were too anharmonic mostly came out at 0.4 to 0.9 times their measured conductivities, but CuI at 4 times. The force constants were fitted to the forces in 70 randomly displaced supercells, with Born charges found by perturbation theory with PBEsol+U, on the crystal as relaxed in that, with a U of 4 eV on uranium.", "By direction, the solution came to 3.39 W/(m K) along a, 2.51 along b and 3.12 along c, and its principal values are 2.51, 2.63 and 3.43. The lowest lies along b. The lowest isn't settled, since much of it is tunnelling between modes, which this method overestimates across weakly bound layers or chains. The middle principal value, 2.63, may be too high, since 97% of it is tunnelling between modes, which this method overestimates across weakly bound chains or molecules.", "The heat capacity is 2.59 MJ/(m³ K). In displacements as large as classical thermal motion's, the cubic forces are 31% of the harmonic ones. The strongest bonds set that figure, which says little of a loosely held atom. Over all the modes, most of which carry little heat, the phonons' widths are on average 55.9% of their frequencies, and would be 10.9% without four-phonon scattering. Four-phonon collisions make 65% of the scattering of those that carry the heat.", "Half of the heat is carried by phonons below 30 cm⁻¹, and nine tenths below 107, in a spectrum that reaches 3614 and whose widest gap runs from 1660 to 3388. Half is carried by free paths of over 1.3 nm, in modes that hold 0.67% of the heat capacity. Half is carried by phonons that are faster than 1.5 km/s, and half by those that live longer than 0.86 ps. These medians follow whichever modes still carry the heat, so more scattering can raise them.", "By frequency, in steps of 20 cm⁻¹ from zero, the shares of the heat are 20, 44, 15, 6, 4, 3, 2 and 2%, with 5% above 160. By branch, counted from the lowest at each wavevector, the first 6 carry 24, 28, 14, 6, 5 and 2%, and the other 126 together 21%.", "These are the 8 modes with the largest shares of the heat on this mesh of 105 wavevectors, each with its number of equivalent wavevectors, its frequency, speed and lifetime, and their joint share: branch 3 at q = (0, 1/7, 0), ×2, 25 cm⁻¹, 3.2 km/s, 2.7 ps, 7.2%; branch 2 at q = (0, 1/7, 1/3), ×4, 24 cm⁻¹, 1.9 km/s, 1.9 ps, 4.5%; branch 1 at q = (0, 1/7, 0), ×2, 11 cm⁻¹, 1.5 km/s, 7.1 ps, 4.3%; branch 1 at q = (1/5, 1/7, 0), ×4, 19 cm⁻¹, 1.6 km/s, 2.1 ps, 3.8%; branch 2 at q = (0, 1/7, 0), ×2, 13 cm⁻¹, 1.8 km/s, 4.3 ps, 3.7%; branch 2 at q = (1/5, 1/7, 0), ×4, 24 cm⁻¹, 1.8 km/s, 1.8 ps, 3.6%; branch 2 at q = (1/5, 1/7, −1/3), ×4, 24 cm⁻¹, 1.9 km/s, 1.4 ps, 3.3%; branch 4 at q = (1/5, 1/7, 0), ×4, 42 cm⁻¹, 2.4 km/s, 0.60 ps, 2.3%. The modes nearest Γ also stand for the longer waves that the mesh misses, so their shares, and those of the lowest frequencies, depend on the mesh. The four-phonon rates are sampled at random, so the lifetime and share of a mode that is scattered mostly that way can be far off.", "It would be 8% higher without four-phonon scattering, the same with one isotope of each element, and the same by relaxation times. Tunnelling between modes gives 97% of it, or 2.8 W/(m K), which is left out of the shares of the heat above. In grains of 100 nm, whose walls scatter every phonon, it is 2.85 W/(m K), or 100% as much. That includes 2.8 W/(m K) of tunnelling, which was calculated again with the walls' scattering added to the modes' widths. Of the heat in those grains, tunnelling aside, half is carried below 30 cm⁻¹ and nine tenths below 107, and the lowest three branches carry 65%. Tunnelling isn't calculated again for the mean values without four-phonon scattering and with one isotope of each element, but is held at 2.8 W/(m K).", "By the fitted force constants, the lowest optical mode at Γ is 35 cm⁻¹, moving the atoms mostly along b, with 62% of its kinetic energy on U, 18% on Cl (14% on Cl2) and 18% on O; and the lowest mode of the waves that double the cell, at q = (0, 0, 1/2), is 19 cm⁻¹, with 56% of its kinetic energy on U, 22% on Cl (15% on Cl2) and 20% on O. Under 40 cm⁻¹ the fit can be off by tens of cm⁻¹, and can hide a weak instability. A mode can be low because its atoms are heavy, so these shares needn't show which atom is held most loosely.", "At 600 K its phonons are strongly damped. Heat then also shifts their frequencies, which is left out, and can change the value by a third or more. The widths and the four-phonon share may be too high, and the conductivity too low, since the crystal has stiff bonds, with phonons up to 3614 cm⁻¹, and where such bonds swing, as in a molecular ion, this method can overstate four-phonon scattering. Hydrogen's zero-point motion is large, and its effect on the force constants is left out. In our test, r²SCAN gave LiH 1.5 times its measured conductivity, and NaH 3 times a pressed pellet's.", "In its harmonic spectrum, by frozen waves, a mode at Γ or on the zone's boundary is too soft, beside the calculation's noise, to be sure of its frequency or that it's real.", "The remaining notes are on the crystal's structure and ground state.", "The magnetic order is undecided, since the lowest states are too close to rank with confidence."]}, "run_times": {"this_property": ["Drawing of randomly displaced supercells: 7 s on 4 vCPUs (Intel Xeon).", "r²SCAN+rVV10 single point, 74 runs (spin-polarised): from 46 s (132 atoms, 6 k-points) to 6.3 min (220 atoms, 9 k-points) on 16 vCPUs (Intel Xeon), summing to 3.0 h.", "PBEsol+U single point, 2 runs (44 atoms, 24 k-points, spin-polarised): 27 to 43 s each on 16 vCPUs (Intel Xeon).", "PBEsol+U search for the lowest filling of the orbitals (44 atoms, 8 k-points, spin-polarised, light settings): 2.9 min on 4 vCPUs (Intel Xeon).", "PBEsol+U relaxation, 2 runs (44 atoms, spin-polarised): 1.7 min (72 k-points, 2 steps) and 3.1 min (24 k-points, 12 steps) on 16 vCPUs (Intel Xeon).", "PBEsol+U single point with band energies, 2 runs (44 atoms, 72 k-points, spin-polarised): 52 s (bands at 21 k-points) and 97 s (bands at 71 k-points) on 16 vCPUs (Intel Xeon).", "PBEsol+U DFPT permittivity and Born charges with their ground state (44 atoms, 36 k-points, 144-point k-mesh for the field's response in a reduced basis, spin-polarised): 7.0 min on 16 vCPUs (Intel Xeon).", "phono3py and FourPhonon, phonon Boltzmann transport with three-phonon scattering and randomly sampled four-phonon processes, after a fit of force constants to given forces (44 atoms, 105 three-phonon q-points): 20 min on 16 vCPUs (AMD EPYC).", "Together these used 58 vCPU-hours."]}}